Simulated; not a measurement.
{"material": "A monolayer of NbOCl₂, of NbOI₂'s type, at −1% biaxial strain", "series": ["A monolayer of NbOCl₂: the biaxial strain changes"], "method": "Plane-wave PAW DFT in VASP, with static nuclei and a dipole correction, for a free-standing layer. It's relaxed in r²SCAN+rVV10 at 700 eV and 8×6 k-points, and everything is relaxed again in each of r²SCAN, PBEsol and LDA. The strain is from each method's own relaxed lattice (positive is tensile), and is held. No larger cell was tried, so an antipolar or other form could lie lower. HSE06 gives single points on the r²SCAN+rVV10 structures, at 450 eV and 6×4 k-points. Levels are generalised Kohn–Sham ones, on the mesh and the lines of symmetry, or for HSE06 on its mesh and at the main method's edges and valleys. Spin–orbit coupling is left out unless it's named, and starts with spin were tried in r²SCAN+rVV10. The layer's type of structure is assumed, and it may never have been made in that form. The polar form is tested by shaking it and relaxing it again without symmetry, in one cell. A reversal is the same in every cell, on the polar form's lattice. Its path is a climbing-image elastic band without symmetry, by way of the lowest of several forms that lie midway between the polarities. Any other of those that lies under that band's top gets a band too, and the lowest top, to within 1%, is the barrier. It's tested for a lower way beside it, by its curvatures or, if it's a midway form, by a shake. HSE06's barrier is only the highest of its energies at the summits and wells of r²SCAN+rVV10's path, and not its own saddle's. Real layers switch by nuclei and moving walls, so the barrier gives no coercive field or Curie temperature. The FFT grids are set by hand, so that compared runs share them, and VASP warns wherever one is under its accurate size.", "definitions": "The layer has metal–oxygen chains along x, which halogens bridge along y, in a rectangular cell of 8 atoms. Its polar shift is the metals' along x, from midway between their oxygens. The pairing is the difference between the long and short metal–metal distances along y. The polarisation is the dipole per area, from Berry phases on the straight way from no shift, and the effective charge is a metal's share of that dipole over the shift. The barrier is the top of the path over the polar form, with that form's lattice held.", "known_errors": ["Against measurements, r²SCAN+rVV10's mean absolute error, as a share of their mean, is 0.4% for lattice constants (16 values; 8% in changes between like cases, with 15 of 16 the right way; mark met); 21% for polar displacements in the types of NbOI₂ and CuInP₂S₆ (8 values, mostly too low; 33% in changes between like cases, with 5 of 5 the right way; mark missed); 5% for the metals' pairing in NbOI₂'s type (3 values, mostly too high; 16% in changes between like cases, with 3 of 3 the right way; mark met); and it's right on whether one cell is polar, antipolar or centred for 17 of 17 compounds (mark met). The marks are our own, and were set beforehand. Nearly all those measurements are of bulk crystals, and some at room temperature. They don't include the lattices of SnS, SnSe, GeS or GeSe, on which the methods differ far more.", "Polarisations and barriers weren't checked against measurements. In an early sample of these monolayers, r²SCAN+rVV10's barriers differ from the RPA's by 4.6% (4 cases, mostly above, and 8% at worst). A barrier depends steeply on the lattice. Repeats with other shakes and four times the search found no lower form, and moved the relaxed barriers by up to 0.2 meV a cell in SnS, GeSe and In₂Se₃, and 2.5 meV (0.9%) in CuInP₂S₆.", "In an early sample, Quantum ESPRESSO differs from VASP by 0.1% (2 cases, mostly below, and 0.8% at worst) in the polarisation, and 3.0% (2 cases, and 47% at worst) in the barrier. Each such percentage is the sum of the differences' sizes over the sum of the values'. A later case can differ by more than the sample's worst.", "Band edges and gaps weren't checked against measurements. These methods' gaps, HSE06's included, are usually under a free layer's quasiparticle gap."], "verdict": {"r²SCAN+rVV10": "The polar form is a local minimum.", "r²SCAN": "The polar form is a local minimum.", "PBEsol": "The polar form is a local minimum.", "LDA": "It has no polar well along x. When shaken it falls by 2.0 meV a cell, to a form whose shift is 0.00 Å in size. So no barrier is given.", "methods_agree_on_whether_it_has_a_stable_polar_form": "no"}, "form_relaxed_from_a_polar_start": {"r²SCAN+rVV10": {"lattice_A": [3.827, 6.613], "thickness_A": 3.92, "polar_shift_A": 0.078, "pairing_A": 0.797}, "r²SCAN": {"lattice_A": [3.842, 6.645], "thickness_A": 3.92, "polar_shift_A": 0.097, "pairing_A": 0.81}, "PBEsol": {"lattice_A": [3.83, 6.584], "thickness_A": 3.88, "polar_shift_A": 0.076, "pairing_A": 0.766}, "LDA": {"lattice_A": [3.783, 6.525], "thickness_A": 3.86, "polar_shift_A": 0.0, "pairing_A": 0.745}, "r²SCAN+rVV10_bonds_A": ["Nb: 1 O at 1.84, 1 O at 1.99, 2 Cl at 2.44, 2 Cl at 2.52"], "tension_along_x_and_y_N_per_m": {"r²SCAN+rVV10": [-1.3, -0.81], "r²SCAN": [-1.26, -0.81], "PBEsol": [-1.24, -0.73], "LDA": [-1.73, -0.68]}, "polarisation_pC_per_m": {"r²SCAN+rVV10": 101.0, "r²SCAN": 122.0, "PBEsol": 102.0, "HSE06": 99.0}, "effective_charge_e": {"r²SCAN+rVV10": 10.2, "r²SCAN": 10.1, "PBEsol": 10.6, "HSE06": 10.0}, "gap_eV": {"r²SCAN+rVV10": 1.039, "r²SCAN": 1.072, "PBEsol": 0.69, "PBEsol with spin–orbit coupling": 0.689, "LDA": 0.601, "HSE06": 1.789}, "valence_and_conduction_edges_against_the_vacuum_above_eV": {"r²SCAN+rVV10": [-6.314, -5.275], "r²SCAN": [-6.313, -5.241], "PBEsol": [-5.923, -5.233], "PBEsol with spin–orbit coupling": [-5.924, -5.235], "LDA": [-6.102, -5.501], "HSE06": [-6.787, -4.998]}, "their_places": {"r²SCAN+rVV10": ["S", "Y"], "PBEsol with spin–orbit coupling": ["S", "Y"], "HSE06": ["S", "Y"]}}, "other_forms'_energies_on_that_lattice_meV_per_cell": {"with no polar shift": {"r²SCAN+rVV10": 8.18, "r²SCAN": 18.29, "PBEsol": 7.54, "LDA": 0.0, "HSE06": 26.49}, "with the cell's two metals shifted opposite ways": {"r²SCAN+rVV10": 4.95, "r²SCAN": 7.03, "PBEsol": 4.9, "LDA": "relaxes to no shift"}}, "reversal_with_the_lattice_held": {"barrier_meV_per_cell": {"r²SCAN+rVV10": 5.73, "r²SCAN": 11.09, "PBEsol": 5.44, "HSE06": 16.11}, "methods_agree_that_the_top_is_above_the_polar_form": "yes", "route": {"r²SCAN+rVV10": "By the form with the cell's two metals shifted opposite ways, with a top on each side of that.", "r²SCAN": "By the form with the cell's two metals shifted opposite ways, with a top on each side of that.", "PBEsol": "By the form with the cell's two metals shifted opposite ways, with a top on each side of that."}, "r²SCAN+rVV10_path": {"note": "The second half is the first one's image. The band also made a detour and came back. Those images are left out, and the short cut that this leaves wasn't relaxed.", "distance_over_all_atoms_A": [0.0, 0.03, 0.07, 0.11, null], "energy_meV_per_cell": [0.0, 1.4, 4.0, 5.7, 4.9], "polar_shift_A": [0.08, 0.06, 0.05, 0.03, 0.0], "bonds_at_the_top_A": ["Nb: 1 O at 1.85, 1 O at 1.98, 2 Cl at 2.44, 2 Cl at 2.52", "Nb: 1 O at 1.90, 1 O at 1.93, 2 Cl at 2.44, 2 Cl at 2.52"], "largest_force_left_at_the_top_eV_per_A": 0.002}}, "r²SCAN+rVV10_structure_relaxed_from_a_polar_start": {"cell_A": [[3.8269, 0.0, 0.0], [0.0, 6.6134, 0.0], [0.0, 0.0, 18.0]], "fractional_positions": {"Nb": "0.0311 0.7801 0.5000; 0.0311 0.2199 0.5000", "O": "0.5107 0.7684 0.5000; 0.5107 0.2316 0.5000", "Cl": "0.0067 0.0000 0.6089; 0.0067 0.0000 0.3911; 0.0024 0.5000 0.5948; 0.0024 0.5000 0.4052"}}, "run_times": ["r²SCAN+rVV10 relaxation in VASP, 5 runs (8 atoms): 391 to 1,957 s each on 16 vCPUs (AMD EPYC, Intel Xeon).", "r²SCAN+rVV10 single point and bands in VASP (8 atoms): 429 s on 32 vCPUs (AMD EPYC).", "r²SCAN+rVV10 relaxation in VASP, 4 runs (8 atoms): 936 to 1,833 s each on 32 vCPUs (AMD EPYC, Intel Xeon).", "r²SCAN+rVV10 elastic band in VASP, 5 runs (8 atoms): 1,819 to 2,304 s each on 32 vCPUs (AMD EPYC).", "r²SCAN+rVV10 Berry phases in VASP (8 atoms): 1,485 s on 32 vCPUs (AMD EPYC).", "r²SCAN relaxation in VASP, 3 runs (8 atoms): 515 to 1,886 s each on 16 vCPUs (AMD EPYC).", "r²SCAN single point and bands in VASP (8 atoms): 530 s on 32 vCPUs (AMD EPYC).", "r²SCAN relaxation in VASP, 3 runs (8 atoms): 544 to 1,296 s each on 32 vCPUs (AMD EPYC).", "r²SCAN elastic band in VASP, 3 runs (8 atoms): 1,874 to 2,714 s each on 32 vCPUs (AMD EPYC).", "r²SCAN Berry phases in VASP (8 atoms): 1,089 s on 32 vCPUs (AMD EPYC).", "PBEsol relaxation in VASP, 6 runs (8 atoms): 279 to 1,266 s each on 16 vCPUs (AMD EPYC, Intel Xeon).", "PBEsol single point and bands in VASP (8 atoms): 337 s on 16 vCPUs (AMD EPYC).", "PBEsol single point and bands with spin–orbit coupling in VASP (8 atoms): 1,441 s on 32 vCPUs (AMD EPYC).", "PBEsol elastic band in VASP, 3 runs (8 atoms): 1,849 to 2,871 s each on 32 vCPUs (AMD EPYC).", "PBEsol Berry phases in VASP (8 atoms): 521 s on 32 vCPUs (Intel Xeon).", "LDA relaxation in VASP, 5 runs (8 atoms): 166 to 939 s each on 16 vCPUs (AMD EPYC, Intel Xeon).", "LDA single point and bands in VASP (8 atoms): 812 s on 16 vCPUs (AMD EPYC).", "HSE06 single point in VASP, 5 runs (8 atoms): 535 to 1,032 s each on 32 vCPUs (AMD EPYC, Intel Xeon).", "r²SCAN+rVV10 single points with spin in VASP (8 atoms): 582 s on 32 vCPUs (AMD EPYC).", "r²SCAN+rVV10 single points with spin in VASP (8 atoms): 1,452 s on 16 vCPUs (AMD EPYC).", "HSE06 Berry phases in VASP (8 atoms): 1,813 s on 16 vCPUs (AMD EPYC)."]}